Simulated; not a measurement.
{"step": "Ir(acac)3* → Ir(acac)2* + acac*", "covered_by": "CO*, 10 in the cell, or 5.5 a nm²", "abbreviations": {"acac": "acetylacetonate, C5H7O2"}, "face": "Ir(211)", "about": "Part of a network of reactions for the thermal atomic layer deposition of Ir on itself. The slab was cut from the crystal at rev-vdW-DF2's lattice (a = 3.859 Å), and is 8.5 Å thick, with its lowest 50% of atoms held. It has (111) terraces three atoms wide, between (100) steps. In rev-vdW-DF2's tests of this slab with Cl, CO and an adatom, a finer k-mesh than the energies' moved an energy of adsorption by up to 0.008 eV (0.4%), a wider cell (where the site was the same) by 0.009 eV (0.5%), and more held layers by 0.02 eV (1.2%), where the percentages are of those energies' mean size.", "method": "Plane-wave PAW DFT in our DFT code. rev-vdW-DF2 made the structures and vibrations, from starts that learned potentials proposed, and r²SCAN+rVV10, optB88-vdW and RPBE are single points on those structures. optB88-vdW is close kin to rev-vdW-DF2, so their agreement shows little. RPBE has no dispersion, so it binds large fragments too weakly, to the slab and to each other. A star marks what is adsorbed. Energies are electronic, with no zero-point energy unless they say so. PET-MAD ran with D3 dispersion. The slab is Ir120, with its lowest 60 atoms held, in a cell of 1.82 nm² by 30 Å, with a dipole correction. Its k-mesh is 2×2 shifted for structures and 2×2 shifted for energies, which are extrapolated from a Gaussian smearing of 0.2 eV. Each energy had a search for lower electronic states. rev-vdW-DF2's also tested for a magnet, and the other methods have spin only where it found one. In a bond or a structure the slab's atoms are marked (s) and the layer's (l), and z is from the slab's highest atom under the layer alone. Atoms count as bonded within 1.22 times the sum of their covalent radii plus 0.1 Å, and hollows of different stacking aren't told apart. Wavenumbers are with the slab held still, so by the reduced mass the stretch of a bond to one of its atoms is too low, by up to about half where that atom is much the lighter. The layer is held still too, so the stretch of a heavy atom's bond to one of its light atoms can be several times too low. The layer's copies are spectators, and whatever the equation names is added to them. Every structure has that same count, which stay whole on the slab but are arranged anew, and its energy is taken against the layer alone, as its own search arranged it, which needn't be the lowest way. What is added can squeeze the spectators into the rest of a small cell, which can cost more than on a wide face at this coverage. Only a metal atom that is added, bare or in a complex, may bond to spectators, and not if one of its ligands is their like. Any other bond to one counts as another species, and so as another step. Whether such a layer would form, or last at a process's temperature, isn't tested here. Each reactant and product is at its lowest found, in a cell of its own with the whole layer. But Ir(acac)3* was sought by landing the free molecule, so a lower form may lie behind a barrier. A path may pass through such a form, and the values still count from the given one.", "the_layer_alone_in_rev-vdW-DF2": {"copies_by_their_bonds": {"C to 1 Ir": 10}}, "search": "The learned potential PET-MAD began 64 scans, tried tops in 240 further arrangements of the spectators, and refined the lowest. Another search began from a low pose of Ir(acac)3* that DFT had relaxed. DFT tried only the lowest few paths, and a lower one may exist. Moves between sites, of the spectators too, are taken to be faster than the step.", "known_errors": ["Against 15 barriers of small molecules on Ru, Rh, Ir and NiAl, derived from measurements (three are those of functionals that match molecular beams, one of them RPBE), the mean absolute error was 0.41 eV (46% of the mean size) in rev-vdW-DF2, 0.50 (55%) in r²SCAN+rVV10, 0.35 (39%) in optB88-vdW and 0.16 (18%) in RPBE. On average rev-vdW-DF2 put the 7 from the gas 0.56 eV (77%) too low, the 5 splittings on the surface 0.29 eV (31%) too low and the 3 recombinations 0.28 eV (22%) too high. In rev-vdW-DF2, 29 differences between them of over 0.2 eV (0.87 on average) were 58% off, and 86% had the right sign. So rev-vdW-DF2 missed our pass mark (0.2 eV and 25%, with differences under 50% off and 85% right in sign). RPBE met it. Trends between faces are barely tested. No measured case had a halogen, a precursor or a large ligand, or was on Mo or a silicide.", "In all 26 whole reactions that were checked against tabulated enthalpies (of metal halides, carbonyls and RuO₄), all four methods put the way from the gaseous precursor to the film too far uphill, by a mean 1.6 to 1.9 eV a molecule (47% to 57% of the mean size). Their spread doesn't show this error, and how it's shared among the steps is unknown.", "That check is of clean faces. Among spectators only two values were checked, water's binding among O on Ru and CO's barrier to burning among O on Rh (with 0.44 of a layer, against the measured 0.5), and the mean absolute error was 0.18 eV (20% of the mean size) in rev-vdW-DF2, 0.33 (37%) in r²SCAN+rVV10, 0.18 (21%) in optB88-vdW and 0.27 (30%) in RPBE. These are too few for a pass.", "A lower arrangement may exist. A fragment that is no step's reactant has seldom had such a start.", "Of 161 random states and tops on covered faces, a search twice as long from another seed found one lower by over 0.1 eV for 29 (18%), by 1.12 eV at most, and only a higher one for 25. It found one for 1 of the 2 that had none.", "In 14 random cases with no spin in the narrower cells, VASP's r²SCAN+rVV10 gave the saddles' heights over their two ends within 0.008 eV of this program's on average (1.0% of their mean size), and 0.04 eV at worst."], "outcome": "On the lowest proposed path DFT couldn't converge this step's saddle, so the barrier is only an estimate, which may be too high or too low. The top is no stationary point: DFT relaxed it with its reacting coordinates held where PET-MAD's path was highest, and with springs on any other bond within the adsorbate that was about to part. Its distances from the slab were held too, as a first relaxation slid away from that point or was otherwise unsound. ", "top_above_the_reactants_eV": {"clean": {"rev-vdW-DF2": 1.22, "r²SCAN+rVV10": 1.22, "optB88-vdW": 1.21, "RPBE": 1.51}}, "top_above_the_free_molecule_eV": {"clean": {"rev-vdW-DF2": -2.01, "r²SCAN+rVV10": -2.77, "optB88-vdW": -2.12, "RPBE": 1.17}}, "in_rev-vdW-DF2": {"apart": {"Ir(acac)3*": "C to 1 Ir (×3); O to 1 Ir"}, "at_the_top": {"bonds_to_the_slab_Å": {"Ir1–Ir(s)": [2.51], "C8–Ir(s)": [2.22], "C20–Ir(s)": [2.49], "O21–Ir(s)": [2.19], "C22–Ir(s)": [2.3]}, "own_bonds_Å": {"C2–C6": 1.5, "Ir1–O7": 2.01, "C6–O7": 1.27, "C6–C8": 1.46, "C8–C10": 1.45, "C10–C11": 1.5, "Ir1–O15": 1.97, "C10–O15": 1.28, "C16–C20": 1.48, "C20–O21": 1.27, "C20–C22": 1.46, "C22–C24": 1.45, "C24–C25": 1.51, "Ir1–O29": 2.11, "C24–O29": 1.27, "C30–C34": 1.5, "Ir1–O35": 2.04, "C34–O35": 1.29, "C34–C36": 1.4, "C36–C38": 1.4, "C38–C39": 1.5, "Ir1–O43": 2.14, "C38–O43": 1.28}, "bader_charge_e": 0.33, "bader_charges_e": {"Ir1": 1.28, "C2": 0.01, "C6": 0.78, "O7": -1.02, "C8": -0.13, "C10": 0.74, "C11": 0.01, "O15": -1.03, "C16": 0.01, "C20": 0.81, "O21": -1.03, "C22": -0.17, "C24": 0.81, "C25": 0.01, "O29": -1.07, "C30": 0.02, "C34": 0.72, "O35": -1.05, "C36": -0.05, "C38": 0.76, "C39": 0.02, "O43": -1.06}, "work_function_eV": {"the_layer_alone": 6.26, "with_it": 4.67}, "wavenumbers_cm-1": "99i 32i 21 39 46 58 62 64 72 80 85 87 93 99 104 112 119 130 144 148 154 178 197 209 221 232 236 246 250 262 273 278 290 302 318 335 367 406 414 419 435 462 472 485 512 538 560 571 585 639 643 656 674 704 777 827 839 889 906 921 924 938 944 971 975 985 992 993 998 1001 1003 1008 1012 1013 1014 1162 1176 1181 1219 1224 1268 1321 1325 1335 1340 1345 1348 1368 1373 1386 1388 1393 1395 1395 1405 1407 1415 1420 1420 1422 1427 1442 1468 1481 1494 1506 1520 1547 2861 2880 2915 2952 2954 2957 2962 2995 3003 3008 3009 3015 3017 3050 3059 3060 3061 3071 3082 3088 3110", "to_the_nearest_spectators_Å": ["H23–O(l) 2.34", "H17–O(l) 2.44", "H5–O(l) 2.52"]}}, "notes": ["On the clean face, the reactants are still whole on both sides of the saddle, so it only changes how they're bound.", "The two faces' tops are bound in unlike ways, so their difference includes a change of path.", "In RPBE the reactant lies above the free molecule at this structure, so barriers and rates from that state mean little there."], "doubts": ["The barrier to getting through the layer from the gas has no estimate here, and may be what limits this step."], "run_times": ["a search for a fragment's layers with the learned potential PET-MAD (196 atoms): 5,091 s on 16 vCPUs (AMD EPYC).", "anneals by molecular dynamics, and relaxations with a learned potential, and not DFT (140 atoms): 87 s on one shared H100.", "relaxations with a learned potential, and not DFT (140 atoms): 1 s on one shared H100.", "rev-vdW-DF2 relaxation of a slab in our DFT code, 4 runs (140 atoms): 202 to 632 s each on 16 vCPUs (AMD EPYC).", "rev-vdW-DF2 single point on a slab in our DFT code, with a search for lower electronic states, 3 runs (140 atoms): 143 to 768 s each on 16 vCPUs (AMD EPYC, Intel Xeon).", "a search for a fragment's poses with the learned potential PET-MAD (163 atoms): 3,095 s on 16 vCPUs (AMD EPYC).", "a search for a step's saddles with the learned potential PET-MAD, 3 runs (163 to 183 atoms): 7,291 to 11,227 s each on 16 vCPUs (AMD EPYC, Intel Xeon).", "a search for a fragment's poses among spectators with the learned potential PET-MAD (183 atoms): 981 s on 16 vCPUs (AMD EPYC).", "rev-vdW-DF2 search for a saddle and its ends in our DFT code, with the learned potential PET-MAD choosing the steps, 2 runs (183 atoms): 18,180 to 36,585 s each on 16 vCPUs (AMD EPYC, Intel Xeon).", "r²SCAN+rVV10 single point on a slab in our DFT code, with a search for lower electronic states, 2 runs (140 to 183 atoms): 384 to 504 s each on 16 vCPUs (AMD EPYC, Intel Xeon).", "optB88-vdW single point on a slab in our DFT code, with a search for lower electronic states, 2 runs (140 to 183 atoms): 98 to 137 s each on 16 vCPUs (AMD EPYC).", "RPBE single point on a slab in our DFT code, with a search for lower electronic states, 2 runs (140 to 183 atoms): 92 to 199 s each on 16 vCPUs (AMD EPYC, Intel Xeon).", "rev-vdW-DF2 relaxation of a held top in our DFT code, with the learned potential PET-MAD choosing the steps (183 atoms): 436 s on 16 vCPUs (AMD EPYC).", "a run of our DFT code that needed more memory (183 atoms): 1,249 s on 16 vCPUs (Intel Xeon).", "rev-vdW-DF2 single point on a slab in our DFT code, with a search for lower electronic states (183 atoms): 448 s on 32 vCPUs (AMD EPYC).", "rev-vdW-DF2 force constants of an adsorbate by finite differences in our DFT code, 8 runs (183 atoms): 1,662 to 2,710 s each on 16 vCPUs (AMD EPYC, Intel Xeon)."]}